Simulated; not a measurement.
{"formula": "Ba3Ac2UAs6", "space_group": "C2/m", "property": "band gap", "method": {"name": "HSE06, without phonons or spin–orbit coupling, but for the values that name the coupling", "program": "dft", "known_error": "In our three tests on gaps that end in an empty f level, HSE06 without spin–orbit coupling lay 0 to 1.1 eV above the measured optical gap."}, "notes": ["HSE06's band edges were sought on its k-mesh, at points where the ground state's bands lie at or near their edges, and where its own levels pointed to a narrower gap. So a place that symmetry doesn't fix is usually taken from those bands, and is only rough.", "The change that spin–orbit coupling makes to the gap is from HSE06 made self-consistent with it.", "Coordinates of k are in the reciprocal axes of the conventional cell."], "structure": {"cell": {"a": 7.768, "b": 13.432, "c": 7.946, "beta": 109.08}, "sites": [["Ba", "2a", 0, 0, 0], ["Ba", "4g", 0, 0.329, 0], ["Ac", "4h", 0, 0.1659, 0.5], ["U", "2d", 0, 0.5, 0.5], ["As", "4i", 0.2746, 0, 0.7149], ["As", "8j", 0.2209, 0.3503, 0.7143]], "relaxed_in": "r²SCAN+rVV10", "starting_structure": "a calculated one from the Alexandria database"}, "values": {"band_gap_eV": 1.12, "gap_type": "indirect", "valence_top_at": "near k = (0.13, 1, 0.35)", "conduction_bottom_at": "zone-boundary point k = (0, 1, 0)", "least_direct_gap_eV": 1.16, "least_direct_gap_at": "zone-boundary point k = (0.5, 0.5, −0.5)", "band_gap_with_spin_orbit_eV": 0.95, "least_direct_gap_with_spin_orbit_eV": 1.06}, "ground_state": {"method": "r²SCAN+rVV10", "program": "dft", "energy_above_hull_meV_per_atom": 49, "band_gap_eV": 0.65, "band_gap_with_spin_orbit_eV": 0.54, "magnetic_order": "none"}, "notes_on_the_results": {"notes": ["The coupling changes the ground state's gap by at most a third, and on average narrows its direct gaps by under a third of the least one, so the bands are taken not to be inverted by it."]}, "run_times": {"this_property": ["HSE06 single point with band energies, 3 runs (12 atoms): from 82 s (12 k-points, bands at 7 k-points) to 3.4 min (36 k-points, bands at 6 k-points) on 32 vCPUs (AMD EPYC), summing to 7.1 min.", "HSE06+SOC single point with band energies (12 atoms, 3×3×3 k-mesh, bands at 5 k-points): 81 min on 16 vCPUs (AMD EPYC).", "Together these used 25 vCPU-hours."]}}